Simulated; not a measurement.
{"formula": "NaOH·4H2O", "space_group": "C2", "property": "orbital make-up of the electronic states", "method": {"name": "r²SCAN+rVV10, with Löwdin's projections of the states", "program": "our DFT code", "known_error": "In our tests on 61 crystals, our DFT code and VASP agreed within 0.05 eV on a centre and 1 point on a share nine times in ten, but another choice of orbitals often changes a share by 10 to 60% of itself, and typically moves a centre by 0.1 eV, or by 0.3 for an early metal's d and 0.7 for a metal's p."}, "notes": ["Our DFT code projects the states on free atoms' orbitals, made orthogonal by Löwdin's method, and our own script averages over energy, so counts and shares are approximate.", "A shell's centre is the mean energy of the middle 80% of its filled states, over all its element's atoms, and its marks are the means around their 10% and 90% points. Its count includes its share of the bonds, so a formally empty shell has one too.", "What a shell has below the lowest energy that is counted, as in the 2s bands of N, O and F, is left out, so its count can be short.", "Energies are from the valence-band top, and states are counted down to −12 eV. A shell may have gaps between its marks, so its centre is a mean and needn't be a level. Weight in a distant band can pull a mark far out, and the centre too.", "The shares of the highest filled and the lowest empty state are means over any states that are degenerate with them. Those within 0.3 eV can differ, since a flatter band nearby can outweigh that state.", "The remaining notes are on the crystal's structure and ground state.", "The gap in r²SCAN+rVV10 is typically 20 to 30% too narrow, by our tests."], "caution": "Some of these results are doubtful; see the notes after them.", "values": {"filled_shells": {"O 2p": {"electrons_per_atom": 5.1, "centre_eV": -2.81, "lower_mark_eV": -6.7, "upper_mark_eV": -0.3}, "H 1s": {"electrons_per_atom": 0.4, "centre_eV": -6.0, "lower_mark_eV": -7.1, "upper_mark_eV": -3.3}}, "shares_within_0.3_eV_of_the_valence_band_top_percent": {"O 2p": 98, "H 1s": 1, "the rest": 1}, "shares_within_0.3_eV_of_the_conduction_band_bottom_percent": {"H 1s": 32, "O 2p": 2, "the rest": 65}, "shares_of_the_highest_filled_state_percent": {"O 2p": 98, "H 1s": 1, "the rest": 1}, "shares_of_the_lowest_empty_state_percent": {"H 1s": 32, "O 2p": 1, "the rest": 67}}, "structure": {"cell": {"a": 15.179, "b": 4.043, "c": 9.282, "beta": 116.62}, "sites": [["Na", "4c", 0.0455, 0, 0.3588], ["O", "4c", 0.0217, 0.5013, 0.2115], ["O", "4c", 0.1088, 0.0015, 0.6421], ["O", "4c", 0.1496, 0.5027, 0.0712], ["O", "4c", 0.2084, 0.0054, 0.4018], ["O", "4c", 0.2246, 0.5015, 0.8226], ["H", "4c", 0.0417, 0.5022, 0.886], ["H", "4c", 0.0712, 0.5002, 0.1703], ["H", "4c", 0.1487, 0.194, 0.7029], ["H", "4c", 0.1486, 0.8092, 0.7033], ["H", "4c", 0.1943, 0.3055, 0.1096], ["H", "4c", 0.1946, 0.6995, 0.1097], ["H", "4c", 0.1989, 0.502, 0.9013], ["H", "4c", 0.2331, 0.0064, 0.321], ["H", "4c", 0.2405, 0.1964, 0.4739]], "relaxed_in": "r²SCAN+rVV10", "starting_structure": "a calculated one from the Materials Project"}, "ground_state": {"method": "r²SCAN+rVV10", "program": "our DFT code", "energy_above_hull_meV_per_atom": 0, "magnetic_order": "none"}, "notes_on_the_results": {"notes": ["The rest of the states lies in shells that aren't named, such as most elements' outer s, or in no orbital, as between the atoms. At the conduction-band bottom it is so large that the named shells are a poor description. Most metals' empty p shells aren't projected on, so their neighbours' counts and shares take in part of that weight."]}, "run_times": {"this_property": ["Our DFT code, r²SCAN+rVV10 single point with density of states (30 atoms, 7×7×7 k-mesh, 15×15×15 k-mesh for the density of states): 6.1 min on 16 vCPUs (Intel Xeon)."]}}